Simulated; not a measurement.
{"formula": "HgIn2Te3Se", "space_group": "P1", "property": "orbital make-up of the electronic states", "method": {"name": "r²SCAN+rVV10, with Löwdin's projections of the states", "program": "our DFT code", "known_error": "In our tests on 61 crystals, our DFT code and VASP agreed within 0.05 eV on a centre and 1 point on a share nine times in ten, but another choice of orbitals often changes a share by 10 to 60% of itself, and typically moves a centre by 0.1 eV, or by 0.3 for an early metal's d and 0.7 for a metal's p."}, "notes": ["Our DFT code projects the states on free atoms' orbitals, made orthogonal by Löwdin's method, and our own script averages over energy, so counts and shares are approximate.", "A shell's centre is the mean energy of the middle 80% of its filled states, over all its element's atoms, and its marks are the means around their 10% and 90% points. Its count includes its share of the bonds, so a formally empty shell has one too.", "Energies are from the valence-band top, and states are counted down to −17 eV. A shell may have gaps between its marks, so its centre is a mean and needn't be a level. Weight in a distant band can pull a mark far out, and the centre too.", "The shares of the highest filled and the lowest empty state are means over any states that are degenerate with them. Those within 0.3 eV can differ, since a flatter band nearby can outweigh that state.", "The rest of the states lies in shells that aren't named, such as most elements' outer s, or in no orbital, as between the atoms. Most metals' empty p shells aren't projected on, so their neighbours' counts and shares take in part of that weight.", "These states are calculated without spin–orbit coupling, which would split Hg 5d, In 5p, Se 4p and Te 5p.", "The remaining notes are on the crystal's structure and ground state.", "Without spin–orbit coupling, a narrow gap in r²SCAN+rVV10 of a compound of Sb, Te, Hg or Tl can be too wide as well as too narrow.", "With spin–orbit coupling a gap in r²SCAN+rVV10 is usually too narrow, so it needn't be nearer the real one than the gap without."], "caution": "Some of these results are doubtful; see the notes after them.", "values": {"filled_shells": {"Hg 5d": {"electrons_per_atom": 10.0, "centre_eV": -6.74, "lower_mark_eV": -6.9, "upper_mark_eV": -6.0}, "In 5s": {"electrons_per_atom": 1.1, "centre_eV": -5.93, "lower_mark_eV": -11.5, "upper_mark_eV": -3.6}, "In 5p": {"electrons_per_atom": 1.7, "centre_eV": null, "lower_mark_eV": null, "upper_mark_eV": -1.3}, "Te 5s": {"electrons_per_atom": 1.8, "centre_eV": -10.78, "lower_mark_eV": -11.5, "upper_mark_eV": -6.6}, "Te 5p": {"electrons_per_atom": 4.4, "centre_eV": -2.17, "lower_mark_eV": -5.2, "upper_mark_eV": -0.6}, "Se 4p": {"electrons_per_atom": 4.6, "centre_eV": -2.51, "lower_mark_eV": -5.4, "upper_mark_eV": -0.9}}, "shares_within_0.3_eV_of_the_valence_band_top_percent": {"Te 5p": 75, "Se 4p": 14, "In 5p": 4, "Hg 5d": 2, "Te 5s": 2, "the rest": 3}, "shares_within_0.3_eV_of_the_conduction_band_bottom_percent": {"Te 5p": 27, "In 5s": 24, "Se 4p": 10, "Te 5s": 8, "In 5p": 5, "the rest": 27}, "shares_of_the_highest_filled_state_percent": {"Te 5p": 73, "Se 4p": 18, "Hg 5d": 2, "In 5p": 2, "Te 5s": 2, "the rest": 2}, "shares_of_the_lowest_empty_state_percent": {"In 5s": 29, "Te 5p": 24, "Te 5s": 11, "Se 4p": 8, "In 5p": 1, "the rest": 27}}, "structure": {"cell": {"a": 6.192, "b": 6.203, "c": 7.493, "alpha": 114.3, "beta": 113.67, "gamma": 90.72}, "sites": [["Hg", "1a", 0, 0, 0], ["In", "1a", 0.5104, 0.5114, 0.9947], ["In", "1a", 0.7462, 0.2691, 0.5093], ["Te", "1a", 0.1392, 0.0955, 0.7192], ["Te", "1a", 0.367, 0.8621, 0.2797], ["Te", "1a", 0.9181, 0.4259, 0.2796], ["Se", "1a", 0.6017, 0.6343, 0.7335]], "relaxed_in": "r²SCAN+rVV10", "starting_structure": "a calculated one from the Open Quantum Materials Database"}, "ground_state": {"method": "r²SCAN+rVV10", "program": "our DFT code", "energy_above_hull_meV_per_atom": 8, "magnetic_order": "none"}, "notes_on_the_results": {"notes": ["Part of In 5p lies far down, among the s bands, which pull its lower mark down to −11.5 eV, and can pull its centre too, which comes out at −4.52 eV, so neither is given as a value.", "At the conduction-band bottom the band is so light that few k-points lie near it, so the shares within 0.3 eV of it may be off by 10 points."]}, "run_times": {"this_property": ["Our DFT code, r²SCAN+rVV10 single point with density of states (7 atoms, 180 k-points, 900-point k-mesh for the density of states): 1.7 min on 16 vCPUs (Intel Xeon)."]}}